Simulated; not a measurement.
{"formula": "KAc(SeO3)2", "space_group": "R-3", "property": "refractive index and optical absorption", "method": {"name": "r²SCAN by independent particles, moved to HSE06's gap, without excitons, local fields, phonons or spin–orbit coupling", "program": "dft", "known_error": "In our tests on 54 crystals with direct gaps over 1.2 eV, it missed the refractive index measured below the gap by 3% on average, while Abbe numbers were about a quarter too high, and absorption near the edge was often only half the measured."}, "notes": ["Local fields, which are strong in a molecule or a molecular ion, would lower the index most along its bonds, and can halve the birefringence.", "Coordinates of k are in the reciprocal axes of the conventional cell.", "The remaining notes are on the crystal's structure and ground state.", "The gap in r²SCAN is typically 20 to 30% too narrow, by our tests."], "structure": {"cell": {"a": 5.737, "c": 19.369}, "sites": [["K", "3a", 0, 0, 0], ["Ac", "3b", 0, 0, 0.5], ["Se", "6c", 0, 0, 0.28], ["O", "18f", 0.0213, 0.2791, 0.2433]], "relaxed_in": "r²SCAN", "starting_structure": "a calculated one from the Alexandria database"}, "values": {"refractive_index_at_long_wavelengths": 1.75, "electronic_permittivity": 3.08, "refractive_index_at_589_nm": 1.78, "refractive_index_at_589_nm_by_polarisation": {"across c": 1.83, "along c": 1.68}, "birefringence_at_long_wavelengths": 0.135, "birefringence_at_589_nm": 0.145, "abbe_number": 40, "onset_of_direct_absorption_at_1_per_μm_eV": 6.02, "onset_above_band_gap_eV": 0.32, "onset_of_direct_absorption_at_10_per_μm_eV": 6.04, "direct_absorption_at_589_nm_per_μm": 0, "efficiency_of_an_ideal_solar_cell_0.5_μm_thick_by_direct_absorption_percent": 0.0}, "ground_state": {"method": "r²SCAN", "program": "dft", "energy_above_hull_meV_per_atom": 61, "magnetic_order": "none"}, "notes_on_the_results": {"notes": ["Every transition is moved up by 0.94 eV, which makes the least direct gap 6.02 eV, as in HSE06. The band gap in HSE06 is 5.70 eV, and without phonons nothing is absorbed between the two.", "The transition across r²SCAN's least direct gap, at a point near k = (0.18, 0.35, 0.73), is weak: its Kane energy 2|p|²/m is 0.70 eV, as a mean over polarisations (1.0 across c and 0.02 along c). The first transition at that point whose mean Kane energy is 1 eV or more lies 1.52 eV higher. But absorption is strong just above that gap, so the transition across the least direct gap doesn't describe the edge.", "Up to 13 eV, the mean ε₂, smoothed by 0.1 eV, has peaks of 3.4 at 6.9 eV, 3.2 at 7.5 eV, 3.4 at 8.2 eV and 3.6 at 11.0 eV.", "The onsets share the error of HSE06's gap. In our tests on crystals other than halides to which it gave 4 to 6 eV, HSE06 missed 14 measured band gaps by 0.4 eV on average, nearly always too narrow, and 28 edges of absorption by as much, either way."]}, "run_times": {"this_property": ["HSE06 single point with band energies (10 atoms, 32 k-points, bands at 2 k-points): 39 s on 16 vCPUs (Intel Xeon).", "r²SCAN single point with independent-particle optics, 2 runs (10 atoms, 100 k-points): 19 s (1 k-point for the optics, 35 empty bands) and 5.9 min (49 empty bands, k·p interpolation between the k-points) on 4 vCPUs (Intel Xeon).", "Together these used 35 vCPU-minutes."]}}